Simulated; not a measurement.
{"formula": "Cs2PdSe8", "space_group": "I4_1/acd", "property": "the band gap in the modified Becke–Johnson potential, a semilocal stand-in for a hybrid", "method": {"name": "the mBJ potential, starting from the crystal as relaxed in r²SCAN+rVV10", "program": "VASP 6.6.1", "run_in": "mBJ", "in_general": "Tran and Blaha's potential (2009) is made for gaps. It is self-consistent on the ground state's structure and magnetic order, without spin–orbit coupling. In our tests against measured gaps, it erred by 0.2 eV without bias for 29 common s–p semiconductors, where r²SCAN was 0.55 too low. mBJ averaged 0.7 too low for wide-gap insulators, 0.4 for empty d shells and 1.3 for copper(I). Open d shells can be far off. VASP gives the potential and its levels, and our own scripts find the band edges.", "caveats": ["The authors of mBJ fitted its two parameters to the measured band gaps of 23 solids, and this crystal may have been among them."]}, "structure": {"origin_choice": 2, "cell": {"a": 15.015, "c": 12.819}, "sites": [["Cs", "16f", 0.1164, 0.3664, 0.125], ["Pd", "8a", 0, 0.25, 0.375], ["Se", "32g", 0.0295, 0.0902, 0.8856], ["Se", "32g", 0.0953, 0.0031, 0.343]], "relaxed_in": "r²SCAN+rVV10", "starting_structure": "a calculated one from the Materials Project"}, "values": {"band_gap_in_mBJ_in_eV": 1.67, "excess_of_the_least_direct_gap_over_the_band_gap_in_mBJ_in_eV": 0}, "notes_on_the_results": {"notes": ["Band gap in mBJ, by VASP, on the structure that r²SCAN+rVV10 gave: 1.67 eV, direct, at a point near k = (1, 0, 0.07). Here k is in the reciprocal axes of the conventional cell.", "The potential's strength c, which follows from the cell's mean of |∇ρ|/ρ, is 1.28. Becke and Johnson's own potential has c = 1.", "Band gap in r²SCAN+rVV10 itself, by our DFT code in the ground state: 1.37 eV, direct, at a point near k = (1, 0, 0.07)."]}, "run_times": {"this_calculation": ["VASP, mBJ ground state and band-edge search (44 atoms, 2×2×2 k-mesh): 57 min on 16 vCPUs (AMD EPYC)."]}}